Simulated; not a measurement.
{"formula": "AgGaTe2", "space_group": "R3m", "property": "plasma frequency and Fermi velocity", "method": {"name": "r²SCAN+rVV10", "program": "The DFT code and BoltzTraP2 26.3.1", "known_error": "In our tests on 28 metals, its plasma frequencies missed the measured ones by 13% in the median and were mostly too high, most of all in the magnets Fe and FeSn, at 1.7 and 2.6 times the measured."}, "notes": ["BoltzTraP2 interpolated the bands from 11473 irreducible k-points. The sums over the Fermi surface are at 300 K, without spin–orbit coupling. The plasma frequency is Drude's, unscreened. All electrons are taken to have one mean free path λ, which isn't calculated. Correlations that make electrons heavier are left out.", "The remaining notes are on the crystal's structure and ground state.", "r²SCAN+rVV10 puts Cu's and Ag's filled d levels too high, so such a compound's gap is typically 0.6 to 1.1 eV too narrow, and can close."], "caution": "Some of these results are doubtful; see the notes after them.", "structure": {"cell": {"a": 4.451, "c": 21.499}, "sites": [["Ag", "3a", 0, 0, 0], ["Ga", "3a", 0, 0, 0.4881], ["Te", "3a", 0, 0, 0.3703], ["Te", "3a", 0, 0, 0.8701]], "relaxed_in": "r²SCAN+rVV10", "starting_structure": "a calculated one from the Alexandria database"}, "values": {"plasma_frequency_eV": 1.22, "rms_fermi_velocity_1e5_m_per_s": 3.28, "resistivity_times_mean_free_path_1e-16_ohm_m2": 118, "lowest_plasma_frequency_eV": 0.66, "highest_plasma_frequency_eV": 1.42, "resistivity_times_mean_free_path_along_best_axis_1e-16_ohm_m2": 90.0, "resistivity_times_mean_free_path_along_worst_axis_1e-16_ohm_m2": 313}, "ground_state": {"method": "r²SCAN+rVV10", "program": "dft", "energy_above_hull_meV_per_atom": 106, "magnetic_order": "none"}, "notes_on_the_results": {"notes": ["The plasma frequency is 1.42 eV in the ab plane and 0.66 along c, with a root mean square of 1.22. On their own k-mesh, these sums have 0.16 states per eV and atom at the Fermi level.", "The resistivity times λ is 90.0 × 10⁻¹⁶ Ω m² in the ab plane and 313 along c, with a harmonic mean of 118.", "In this method it has few carriers, whose number rests on a slight overlap of the bands, so these figures are only rough.", "The remaining notes are on the crystal's structure and ground state.", "The crystal lies 106 meV per atom above another structure of this formula, a measured one (COD 1509354) in space group I-42d.", "Spin–orbit coupling takes the ground state's density of states at the Fermi level from 0.18 to 0.14 per eV per atom."]}, "run_times": {"this_property": ["r²SCAN+rVV10 single point with band energies, 2 runs (4 atoms, 392 k-points): 15 s (bands at 88 k-points) and 21 s (bands at 169 k-points) on 4 vCPUs (AMD EPYC).", "r²SCAN+rVV10 single point with band energies, 13 runs (4 atoms, 392 k-points): from 10 s (bands at 320 k-points) to 38 s (bands at 2,869 k-points) on 16 vCPUs (AMD EPYC), summing to 4.6 min.", "BoltzTraP2, band interpolation and Boltzmann transport, 4 runs (4 atoms, 3 bands): from 2 s (88 irreducible k-points) to 8 s (1,248 irreducible k-points) on 4 vCPUs (AMD EPYC), summing to 16 s.", "BoltzTraP2, band interpolation and Boltzmann transport, 2 runs (4 atoms, 3 bands): 66 s (3,818 irreducible k-points) and 9.7 min (11,473 irreducible k-points) on 32 vCPUs (AMD EPYC).", "Together these used 7.0 vCPU-hours."]}}